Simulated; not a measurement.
{"formula": "SrPt(SO4)2", "space_group": "C2/m", "property": "electric field gradients and quadrupole couplings", "method": {"name": "r²SCAN", "program": "dft", "known_error": "In our tests on 74 crystals, 83 quadrupole couplings of various elements lay typically 10% from the measured ones, and within 25% four times in five, though small ones can be far off."}, "notes": ["The gradients are for atoms at rest. Vzz is the tensor's principal value of largest size. A coupling is the size of eQVzz/h, for the isotope's tabulated quadrupole moment Q (Stone, IAEA, INDC(NDS)-0833, 2021). A site's number counts its element's sites in the structure's order.", "Spin–orbit coupling is left out, which can move the gradients at and beside Pt. In our tests it moved some heavy elements' by next to nothing, and Bi's in Bi₂Se₃ by over half.", "The remaining notes are on the crystal's structure and ground state.", "In our tests on compounds of Rh, Ir, Pd, Pt or Au with oxygen or a halogen, the gap in r²SCAN was typically 30 to 50% narrower than HSE06's, which may itself be too wide."], "structure": {"cell": {"a": 10.082, "b": 5.014, "c": 7.815, "beta": 118.44}, "sites": [["Sr", "2a", 0, 0, 0], ["Pt", "2c", 0, 0, 0.5], ["S", "4i", 0.3992, 0, 0.216], ["O", "4i", 0.2753, 0, 0.2596], ["O", "4i", 0.3577, 0, 0.0092], ["O", "8j", 0.0001, 0.2576, 0.6986]], "relaxed_in": "r²SCAN", "starting_structure": "a calculated one from the Alexandria database"}, "values": {"sites": {"Sr": {"Vzz_1e21_V_per_m2": -6.44, "asymmetry": 0.19, "isotope": "87Sr", "quadrupole_coupling_size_MHz": 47.5, "highest_NQR_line_MHz": 7.89}, "Pt": {"Vzz_1e21_V_per_m2": null}, "S": {"Vzz_1e21_V_per_m2": -3.13, "asymmetry": 0.53, "isotope": "33S", "quadrupole_coupling_size_MHz": 5.25, "highest_NQR_line_MHz": 2.74}, "O1": {"Vzz_1e21_V_per_m2": 12.5, "asymmetry": 0.11, "Vzz_axis": "towards a neighbouring S", "isotope": "17O", "quadrupole_coupling_size_MHz": 7.77, "highest_NQR_line_MHz": 2.32}, "O2": {"Vzz_1e21_V_per_m2": 12.7, "asymmetry": 0.02, "Vzz_axis": "towards a neighbouring S", "isotope": "17O", "quadrupole_coupling_size_MHz": 7.88, "highest_NQR_line_MHz": 2.36}, "O3": {"Vzz_1e21_V_per_m2": 14.7, "asymmetry": 0.57, "Vzz_axis": "at 12° to its shortest bond (to S)", "isotope": "17O", "quadrupole_coupling_size_MHz": 9.11, "highest_NQR_line_MHz": 2.59}}}, "ground_state": {"method": "r²SCAN", "program": "dft", "energy_above_hull_meV_per_atom": 32, "magnetic_order": "none"}, "notes_on_the_results": {"notes": ["In 10²¹ V/m², Vzz comes out as −31.4 (asymmetry 0.13) at Pt. That isn't given as a value, since it's what is left of large parts that cancel, on which our codes have disagreed.", "By Löwdin's projections, O1's p orbital along the axis of Vzz holds 1.45 electrons, and the two across it 1.75 each on average; O2's p orbital along the axis of Vzz holds 1.44 electrons, and the two across it 1.76 each on average; O3's p orbital along the axis of Vzz holds 1.42 electrons, and the two across it 1.77 each on average. These counts move charge from anions to cations, so they compare only between sites with like neighbours, and to about 0.03 electron. In our tests such counts followed large changes of a gradient, but not always those of about 10%."]}, "run_times": {"this_property": ["r²SCAN single point with electric field gradients (12 atoms, 240 k-points): 12 s on 4 vCPUs (AMD EPYC).", "r²SCAN single point (12 atoms, 240 k-points): 18 s on 4 vCPUs (AMD EPYC).", "Together these used 2.0 vCPU-minutes."]}}